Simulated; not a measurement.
{"formula": "CsCrMoF6", "space_group": "C2/c", "property": "relaxed structure and formation energy", "method": {"name": "r²SCAN+U (U = 1 eV on Cr and 2.7 eV on Mo)", "program": "dft", "known_error": "On oxides and halides with a U in our tests, it missed measured formation enthalpies by 0.03 eV per atom and volumes by 1% on average. Its competing phases and elements may have used any of our builds. Put on one zero, their energies agreed within 0.13 meV per atom in nine of ten, but about one magnetic run in fifty ended in another state."}, "notes": ["A learned potential took the relaxation's first steps, and DFT finished it. No distortion of lower symmetry was looked for, except any that an order of spins or orbitals brings, so the crystal may be unstable against one.", "The hull is built from a list of measured and predicted phases of these elements, in the same method. Most of those were relaxed by a learned potential and then loosely by DFT, which in a few left the potential's cell as it was.", "The energies of the metals with a U, and of O₂, F₂ and Cl₂, each have a shift that is fitted to measured formation enthalpies.", "In our tests on fluorides of Cr and Co, the method favoured the metal's higher valence by about 0.2 eV per metal atom, which bears on the energy above the hull.", "A label such as F1 counts that element's sites, in the structure's order.", "The formation energy is relative to bcc Cs, Cr's fitted energy, Mo's fitted energy and F₂'s fitted energy.", "Our list of phases has no other structure of this formula, so none was compared.", "Its gap is called direct or indirect in the zone of the magnetic cell, which is twice as large as the crystal's primitive cell and folds its bands.", "The gap in r²SCAN+U may be too narrow, but a U on Mo or W can also open a gap in a crystal that is really a metal.", "r²SCAN+U can choose the wrong magnetic order, or give one to a crystal that really has none.", "With a U, an order of the d orbitals can distort a crystal far more than it really does."], "caution": "Some of these results are doubtful; see the notes after them.", "structure": {"cell": {"a": 5.807, "b": 9.481, "c": 12.949, "beta": 91.64}, "sites": [["Cs", "4a", 0, 0, 0], ["Cr", "4e", 0, 0.3184, 0.25], ["Mo", "4e", 0, 0.652, 0.25], ["F", "8f", 0.1286, 0.4786, 0.3357], ["F", "8f", 0.1574, 0.2044, 0.8443], ["F", "8f", 0.1878, 0.1696, 0.3255]], "relaxed_in": "r²SCAN+U (U = 1 eV on Cr and 2.7 eV on Mo)", "before_relaxation": {"source": "a calculated one from the Alexandria database", "space_group": "P-31c", "cell": {"a": 5.772, "c": 12.721}, "sites": [["Cs", "2b", 0, 0, 0], ["Cr", "2c", "1/3", "2/3", 0.25], ["Mo", "2d", "2/3", "1/3", 0.25], ["F", "12i", 0.0048, 0.3768, 0.6622]]}}, "values": {"formation_energy_eV_per_atom": -2.812, "energy_above_hull_meV_per_atom": 96, "band_gap_eV": 2.27, "gap_is_direct": true, "least_direct_gap_eV": 2.27, "density_g_per_cm3": 3.68, "volume_Å3_per_atom": 19.79, "magnetic_order": "antiferromagnetic", "kind_of_order_is_decided_in_this_method": true, "net_moment_μB_per_formula_unit": 0.0, "dimensions_of_bonding": 3, "is_polar": false, "nearest_neighbours_Å": {"Cr–F": 2.01, "Mo–F": 2.03, "Cs–F": 2.96}, "neighbours": {"Cs": "6 F (2 at 2.96, 2 at 2.99 and 2 at 3.00 Å)", "Cr": "6 F (2 at 2.01, 2 at 2.02 and 2 at 2.37 Å) [CrF₆ octahedron, uneven bonds, angles 75 to 98°]", "Mo": "6 F (2 at 2.03, 2 at 2.09 and 2 at 2.11 Å) [MoF₆ octahedron, angles 78 to 97°]", "F1": "1 Cr at 2.01 Å, 1 Mo at 2.11 Å (Cr–F–Mo 100°) and 1 Cs at 2.99 Å", "F2": "1 Mo at 2.03 Å, 1 Cr at 2.37 Å (Mo–F–Cr 97°) and 1 Cs at 2.96 Å", "F3": "1 Cr at 2.02 Å, 1 Mo at 2.09 Å (Cr–F–Mo 107°) and 1 Cs at 3.00 Å"}, "shortest_distances_of_other_pairs_Å": {"Cr–Mo": 3.16}, "lowest_mixture_of_other_formulas": [{"formula": "CsCrF4", "space_group": "P-62m", "share_of_atoms": 0.667, "formation_energy_eV_per_atom": -3.119, "structure_is_from": "the Materials Project"}, {"formula": "MoF3", "space_group": "R-3c", "share_of_atoms": 0.296, "formation_energy_eV_per_atom": -2.795, "structure_is_from": "the Materials Project"}, {"formula": "Mo", "share_of_atoms": 0.037}], "energy_above_that_mixture_meV_per_atom": 96}, "notes_on_the_results": {"notes": ["The crystal's relaxation began in space group P-31c with 18 atoms in the primitive cell, and didn't keep that symmetry.", "Through its 6 F, Cr shares edges with 3 Mo. Through its 6 F, Mo shares edges with 3 Cr. That count leaves out Cs.", "The lowest calculated mixture of competing phases rests on the fitted energy of Mo, with which that metal's compounds are usually off by 0.1 eV for each of its atoms, and seldom by over 0.3. Alloys and other metal-rich compounds of Mo are left out in r²SCAN+U, and one of them might lower the mixture.", "Occupations of the d shells' natural orbitals, out of 1 for each spin, with U = 1 eV on Cr and 2.7 eV on Mo: Cr, majority 0.99 × 2, 0.98, 0.96, 0.17 and minority 0.12, 0.07, 0.05, 0.04, 0.03; Mo, majority 0.98 × 3, 0.23, 0.22 and minority 0.20, 0.19, 0.10, 0.09, 0.08.", "The electrons with a U may settle in several states, and this is the lowest that a search found in this cell. The orbitals with a U have less symmetry than the starting structure, and the atoms were free to follow."]}, "run_times": {"relaxation_and_ground_state": ["The learned potential PET-OMat, first guess at the structure, which DFT may not use (18 atoms): 9 s on 4 vCPUs (AMD EPYC).", "r²SCAN+U single point (18 atoms, 32 k-points, spin-polarised): 32 s on 4 vCPUs (Intel Xeon).", "r²SCAN+U search for the lowest filling of the orbitals, 3 runs (spin-polarised, light settings): from 44 s (36 atoms, 4 k-points) to 6.3 min (18 atoms, 12 k-points) on 4 vCPUs (Intel Xeon), summing to 7.9 min.", "r²SCAN+U single point, 22 runs (spin-polarised): from 24 s (18 atoms, 16 k-points, light settings) to 60 s (18 atoms, 32 k-points) on 4 vCPUs (Intel Xeon), summing to 15 min.", "r²SCAN+U single point, 15 runs (spin-polarised): from 7 s (36 atoms, 12 k-points, light settings) to 44 s (72 atoms, 8 k-points, light settings) on 16 vCPUs, summing to 4.5 min.", "r²SCAN+U relaxation, 4 runs (spin-polarised): from 28 s (18 atoms, 30 k-points, 5 steps) to 90 s (36 atoms, 60 k-points, 5 steps) on 16 vCPUs (Intel Xeon), summing to 3.0 min.", "r²SCAN+U single point with band energies, 2 runs (36 atoms, 60 k-points, spin-polarised): 84 s (bands at 37 k-points) and 1.9 min (bands at 64 k-points) on 16 vCPUs (Intel Xeon).", "Together these used 4.4 vCPU-hours."]}}